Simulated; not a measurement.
{"formula": "NaIrAs", "space_group": "P4/nmm", "property": "relaxed structure and formation energy", "method": {"name": "r²SCAN", "program": "our DFT code", "known_error": "On compounds other than oxides and halides in our tests, it missed measured formation enthalpies by 0.06 eV per atom and volumes by 1.6% on average. Its competing phases and elements may have used any of our builds. Put on one zero, their energies agreed within 0.13 meV per atom in nine of ten, but about one magnetic run in fifty ended in another state."}, "notes": ["A learned potential took the relaxation's first steps, and DFT finished it. No distortion of lower symmetry was looked for, except any that an order of spins or orbitals brings, so the crystal may be unstable against one.", "The values with spin–orbit coupling rest on a further run, with no atom moved. All the others leave it out. In our tests on six compounds, our DFT code and VASP differed by 0.01 eV per atom on average in the coupling's effect on the formation energy.", "The hull is built from a list of measured and predicted phases of these elements, in the same method. Most of those were relaxed by a learned potential and then loosely by DFT, which in a few left the potential's cell as it was.", "In our tests the cohesive energies of 22 transition metals missed by 0.4 eV per atom on average, and a compound carries its elements' errors in proportion.", "The states at the Fermi level are averaged over about 0.1 eV.", "The formation energy is relative to bcc Na, fcc Ir and black As (not its usual form).", "Our list of phases has no other structure of this formula, so none was compared."], "values": {"formation_energy_eV_per_atom": -0.432, "energy_above_hull_meV_per_atom": 20, "cohesive_energy_eV_per_atom": 4.12, "band_gap_eV": 0.0, "states_at_fermi_level_per_eV_per_atom": 0.64, "unenhanced_sommerfeld_coefficient_mJ_per_K2_per_mol_of_atoms": 1.51, "density_g_per_cm3": 8.41, "volume_Å3_per_atom": 19.09, "magnetic_order": "none", "formation_energy_with_spin_orbit_eV_per_atom": -0.417, "band_gap_with_spin_orbit_eV": 0.0, "states_at_fermi_level_with_spin_orbit_per_eV_per_atom": 0.65, "dimensions_of_bonding": 3, "is_polar": false, "nearest_neighbours_Å": {"Ir–As": 2.48, "Na–As": 3.02}, "neighbours": {"Na": "5 As (4 at 3.02 and 1 at 3.14 Å) and 4 Ir at 3.14 Å", "Ir": "4 As at 2.48 Å, 4 Ir at 2.87 Å and 4 Na at 3.14 Å [IrAs₄ tetrahedron]", "As": "4 Ir at 2.48 Å and 5 Na (4 at 3.02 and 1 at 3.14 Å)"}, "shortest_distances_of_other_pairs_Å": {"Na–Na": 3.6}, "lowest_mixture_of_other_formulas": [{"formula": "Na2IrAs2", "space_group": "P4/mbm", "share_of_atoms": 0.833, "formation_energy_eV_per_atom": -0.543, "structure_is_from": "OQMD"}, {"formula": "Ir", "share_of_atoms": 0.167}], "energy_above_that_mixture_meV_per_atom": 20}, "structure": {"origin_choice": 2, "cell": {"a": 4.053, "c": 6.973}, "sites": [["Na", "2c", 0.25, 0.25, 0.3439], ["Ir", "2a", 0.75, 0.25, 0], ["As", "2c", 0.25, 0.25, 0.7943]], "relaxed_in": "r²SCAN", "before_relaxation": {"source": "a calculated one from the Alexandria database", "space_group": "P4/nmm", "origin_choice": 2, "cell": {"a": 4.084, "c": 7.118}, "sites": [["Na", "2c", 0.25, 0.25, 0.3454], ["Ir", "2a", 0.75, 0.25, 0], ["As", "2c", 0.25, 0.25, 0.7956]]}}, "notes_on_the_results": {"notes": ["Through its 5 As, Na shares edges with 8 Na and 4 Ir, and corners with 4 Na (Na–As–Na 143°) and 12 Ir. Through its 4 As, Ir shares edges with 4 Na and 4 Ir, and corners with 12 Na and 4 Ir (Ir–As–Ir 109°).", "The relaxed crystal is itself among the listed phases, one from Alexandria.", "No lower state came from starting with parallel or opposed spins."]}, "run_times": {"relaxation_and_ground_state": ["The learned potential PET-MAD, first guess at the structure, which DFT may not use (6 atoms): 11 s on 4 vCPUs (Intel Xeon).", "Our DFT code, r²SCAN single point, 11 runs: from 8 s (6 atoms, 294 k-points, light settings) to 24 s (12 atoms, 144 k-points, spin-polarised, light settings) on 4 vCPUs (Intel Xeon), summing to 2.6 min.", "Our DFT code, r²SCAN single point (12 atoms, 144 k-points, spin-polarised, light settings): 9 s on 16 vCPUs (Intel Xeon).", "Our DFT code, r²SCAN relaxation (6 atoms, 384 k-points, 6 steps): 23 s on 4 vCPUs (Intel Xeon).", "Our DFT code, r²SCAN single point with band energies (6 atoms, 384 k-points, bands at 175 k-points): 19 s on 4 vCPUs (Intel Xeon).", "Our DFT code, r²SCAN single point with density of states (6 atoms, 245 k-points, 1,960-point k-mesh for the density of states): 15 s on 4 vCPUs (Intel Xeon).", "Our DFT code, r²SCAN+SOC single point with density of states (6 atoms, 245 k-points, 1,960-point k-mesh for the density of states): 23 s on 16 vCPUs (Intel Xeon).", "Together these used 23 vCPU-minutes."]}}